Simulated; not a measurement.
{"formula": "Ru2VGe", "space_group": "Fm-3m", "property": "relaxed structure and ground state", "method": {"name": "revPBE+D3", "program": "dft", "in_general": "The crystal is relaxed with density functional theory in a plane-wave PAW code, using revPBE+D3, with spin. That is revPBE, a GGA functional, with the D3(BJ) correction for dispersion forces. DFT starts from a learned potential's guess (PET-MAD or PET-OMat) where that lies near the starting structure, and from the starting structure too where the guess goes far. A few collinear magnetic orders are tried wherever a moment survives, and the relaxation keeps the starting symmetry unless such an order lowers it. All this is at 0 K, for perfectly ordered crystals, without zero-point energy, spin–orbit coupling or a Hubbard U."}, "values": {"volume_Å3_per_atom": 13.04, "density_g_per_cm3": 10.37, "formation_energy_eV_per_atom": -0.427, "band_gap_eV": 0.0, "magnetic_order": "antiferromagnetic", "net_spin_moment_μB_per_formula_unit": 0.0, "largest_atomic_spin_moment_μB": 0.87}, "structure": {"cell": {"a": 5.931}, "sites": [["Ru", "8c", 0.25, 0.25, 0.25], ["V", "4a", 0, 0, 0], ["Ge", "4b", 0.5, 0.5, 0.5]], "relaxed_in": "revPBE+D3", "starting_structure": "a calculated one from the Materials Project", "before_relaxation": {"space_group": "Fm-3m", "cell": {"a": 5.99}, "sites": [["Ru", "8c", 0.25, 0.25, 0.25], ["V", "4a", 0, 0, 0], ["Ge", "4b", 0.5, 0.5, 0.5]]}}, "notes_on_the_results": {"notes": ["Relaxed Ru₂VGe: space group Fm-3m, 4 atoms in the primitive cell, 13.04 Å³ per atom, 10.37 g/cm³", "Neighbours: Ru has 4 V at 2.57 Å, 4 Ge at 2.57 Å and 6 Ru at 2.97 Å. V has 8 Ru at 2.57 Å and 6 Ge at 2.97 Å. Ge has 8 Ru at 2.57 Å and 6 V at 2.97 Å.", "Formation energy: −0.427 eV per atom, from hcp Ru (space group P6_3/mmc), bcc V (space group Im-3m) and Ge (space group Fd-3m).", "Magnetism: undecided, since the lowest states are too close to rank with confidence. One has a net moment of 1.0 μB per formula unit, and the results here are for another, which is antiferromagnetic, with no net moment. Spins are opposed in 2/3 of the V–V pairs at 4.19 Å and in none at 5.93 Å. The spins form alternating (100) layers, 3.0 Å apart. The moments within atomic spheres, whose radii are about 0.4 of each atom's shortest bond and so grow with it, are V ±0.87 μB.", "This is the lowest state found from six collinear starts. On the structure relaxed from parallel spins, rougher runs with fewer k-points give the states these energies in meV per V, by the share of V–V pairs that are opposed: this order (2/3 at 4.20 Å and none at 5.93 Å), −2.0; parallel, 0; 7/12 at 4.20 Å and half at 5.93 Å, +12.4; 2/3 at 4.20 Å and 1/3 at 5.93 Å, +17.8. With each relaxed and with the full k-points, this state lies 3.4 meV per V below parallel spins. The list leaves out further states, from +21 up.", "Band gap (revPBE+D3): none, so it is a metal. The density of states at the Fermi level, averaged over about 0.1 eV, is 0.58 per eV per atom."]}, "run_times": {"this_calculation": ["The learned potential PET-OMat, first guess at the structure, which DFT may not use (4 atoms): 8 s on 4 vCPUs (Intel Xeon).", "revPBE+D3 single point, 10 runs: from 3 s (4 atoms, 1,024 k-points, spin-polarised, light settings) to 21 s (8 atoms, 2,048 k-points, spin-polarised) on 4 vCPUs, summing to 92 s.", "revPBE+D3 single point (16 atoms, 256 k-points, spin-polarised, light settings): 27 s on 16 vCPUs (Intel Xeon).", "revPBE+D3 relaxation, 2 runs (4 atoms, spin-polarised): 6 s (9×9×9 k-mesh, 5 steps) and 24 s (16×16×16 k-mesh, 4 steps) on 4 vCPUs.", "revPBE+D3 relaxation (8 atoms, 2,048 k-points, spin-polarised, 5 steps): 15 s on 16 vCPUs (AMD EPYC).", "revPBE+D3 single point with band energies (8 atoms, 2,048 k-points, bands at 207 k-points, spin-polarised): 14 s on 16 vCPUs (AMD EPYC).", "s-dftd3, D3 dispersion energies at several volumes (4 atoms): 1 s on 4 vCPUs (Intel Xeon).", "Together these used 24 vCPU-minutes."]}}